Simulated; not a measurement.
{"film": "amorphous Ga–Zn oxide (Ga:Zn = 1:5)", "defect": "one added H", "method": "Plane-wave PAW DFT in VASP 6.6.1, with the potentials In_d, Ga_d_GW, Zn, O and H, at 450 eV, in a periodic amorphous cell of about 72 metal atoms, made self-consistent at the one k-point (¼, ¼, ¼). Each run begins with a rough one in PBEsol, which in a charged cell gives a BRMIX warning, as it starts from neutral atoms. Every run is a single point at a structure that r²SCAN relaxed in our DFT code, in a cell that a learned potential had quenched. A defect's structure is a minimum from a search about one site. It needn't be the lowest there, nor its charge the stable one. The cell has one defect for about 100 O, and a uniform background cancels any charge. Its O are matched to the perfect film's by the least movement, which also names any vacant site, and a distance from the defect is from the nearest of that site and its H. r²SCAN and LAK are meta-GGAs, and HSE06 is a screened hybrid. A quadrupole coupling, as NMR sees it, is C_Q = eQV_zz/h, where V_zz is the largest principal value in size of the electric field gradient at the nucleus, with the atoms at rest and no spin. η is that tensor's asymmetry, from 0 to 1, and near 1 the sign of C_Q means little. Q is 2.85783 for ²H, −25.58 for ¹⁷O, 772 for ¹¹⁵In, 107 for ⁷¹Ga and 122 for ⁶⁷Zn, in mb (Pyykkö, Mol. Phys. 116, 1328, 2018), the last good to 8%. The cores are frozen, so their polarisation is left out. The atoms described are any H, any hydroxyl's O, the nearest metal to any H on metal and, where electrons are trapped, the nearby metal or pair of metals whose spheres gain most s electrons in r²SCAN. Beside an H, those must also match the metals that hold the electrons in our DFT code. If that leaves no O or no metal, the most changed one is added, which is that within 4 Å whose 1s level the defect moves most, up or down. In, Ga and Zn count as bonded to O within 2.65, 2.35 and 2.5 Å, and to H within 2.45, 2.2 and 2.25, and H to O within 1.3.", "film's_making": "The film is modelled by 7 cubic, periodic and stoichiometric cells of 150 atoms, with no surface and no hydrogen of their own. A learned potential cooled each from a melt, at 30 K/ps from 1,900 to 700 K, at no pressure. Most compositions were cooled more slowly, but those like this one then tend to crystallise. 1 more of this film's cells was dropped for beginning to crystallise. r²SCAN relaxed the cells to zero pressure, though a cube keeps a shear stress of about 1 GPa, and aged them: it put a vacancy (neutral, and +2) or a proton at each O, or a hydride beside each metal atom, relaxed, undid that and relaxed again, and kept any form that was over 0.04 eV lower with no O–O or metal–metal bond. A wider search can still find lower ones. A sputtered or ALD film isn't made so, and its structure may differ.", "known_errors": "Against PySCF's r²SCAN with all electrons in 11 small molecules, the gradients at In, Ga and Zn were on average 10 to 12% too small with the usual potentials, and 2 to 4% with semicore ones, which free the next s and p shells. With either they were about 4% too small at O, and 3% too large at H. In four cells of amorphous InGaZnO₄, semicore potentials raised In's by 10%, Ga's by 9% and Zn's by 4%. No value here is corrected for that. In five defects' cells with the usual potentials, a cutoff of 600 eV or four k-points moved an element's in r²SCAN by under 1% on average. No larger cell was tried, and no second code has repeated a film.", "lab_check": "Against seven measured couplings of Zn, Ga and O in crystalline oxides and hydroxides, r²SCAN's median miss was 20%, which misses our bar of 15%, LAK's 20% and HSE06's 18%. r²SCAN's were 20 to 26% too small at three Ga, 43% at the one Zn, and up to 17% too large at three O. With semicore potentials, which we tried afterwards, its median miss was 18%. We found none at In or H, or in a film.", "series": "Quadrupole couplings: added H atoms in amorphous Ga–Zn oxide (Ga:Zn = 1:5)", "cell": {"name": "cell 3, site 146", "atoms_with_no_defect": "Ga12 Zn60 O78", "side_Å": 12.41, "film's_density_g/cm³": 5.27}, "charge": "−1", "hydrogen_is": "H on metal", "atoms_within_4_Å_of_the_defect_or_described_below,_by_their_numbers_in_this_cell,_xyz_in_Å": "H 150: 0.00 0.00 0.00; Zn 50: -0.67 -1.30 -1.01; Zn 66: 1.35 0.60 0.99; O 100: 0.23 -0.38 -2.54; O 93: 0.30 2.35 1.05; O 147: 0.28 -0.18 2.60; Zn 42: 0.15 -1.94 1.78; O 145: 0.35 -2.68 0.02; Zn 17: -1.00 1.29 2.26; Zn 12: -2.59 0.87 -0.58; Zn 60: -0.16 2.72 -0.85; O 108: -2.60 -1.13 -0.42; O 146: 2.76 0.63 -0.48; Zn 27: 1.73 0.75 -2.20; O 135: -2.73 0.76 1.37; O 74: -1.61 2.00 -1.87; O 140: 1.65 2.71 -1.74; Ga 8: -3.06 -1.32 1.45; Zn 34: -0.80 1.08 -3.42; O 102: -1.75 -2.18 2.40; Zn 25: 2.04 -3.05 -0.76; O 105: 2.85 0.58 2.37; O 129: -1.22 -2.75 -2.51", "about_this_form": ["This form came from a search for H on metal, which usually isn't the lowest at this charge: in r²SCAN a hydroxyl beside a metal–metal bond is often lower."], "nuclei": [{"nucleus": "²H of atom 150", "is": "an H on metal", "neighbours_(and_how_many_O_each_metal_has)": "Zn at 1.77 Å (4 O), Zn at 1.78 Å (4 O); nearest O at 2.58 and 2.59 Å", "C_Q_MHz": {"r²SCAN": 0.051, "LAK": 0.053, "HSE06": 0.055}, "η": {"r²SCAN": 0.1, "LAK": 0.1, "HSE06": 0.11}}, {"nucleus": "¹⁷O of atom 147", "is": "the most changed O within 4 Å", "neighbours_(and_how_many_O_each_metal_has)": "Zn at 1.94 Å (4 O), Zn at 1.95 Å (4 O), Zn at 1.97 Å (4 O), Zn at 2.09 Å (4 O)", "from_the_defect_Å": 2.63, "in_the_perfect_film": "Zn at 1.95 Å (5 O), Zn at 1.98 Å (4 O), Zn at 1.99 Å (4 O), Zn at 2.02 Å (4 O)", "moved_from_there_Å": 0.21, "in_the_perfect_film_in_r²SCAN": {"C_Q_MHz": 2.15, "η": 0.55}, "C_Q_MHz": {"r²SCAN": 2.95, "LAK": 2.86, "HSE06": 3.05}, "η": {"r²SCAN": 0.55, "LAK": 0.46, "HSE06": 0.56}}, {"nucleus": "⁶⁷Zn of atom 50", "is": "the nearest metal to an H on metal", "neighbours": "O at 2.00, 2.01, 2.02 and 2.16 Å; H at 1.77 Å; nearest metal Zn at 2.92 Å", "from_the_defect_Å": 1.77, "in_the_perfect_film": "O at 1.93, 1.93, 1.98 and 2.01 Å; nearest metal Zn at 2.83 Å", "moved_from_there_Å": 0.28, "in_the_perfect_film_in_r²SCAN": {"C_Q_MHz": 15.5, "η": 0.38}, "C_Q_MHz": {"r²SCAN": -4.3, "LAK": -4.3, "HSE06": -4.1}, "η": {"r²SCAN": 0.53, "LAK": 0.53, "HSE06": 0.54}}], "other_atoms_within_4_Å": {"columns": "the atom (and its neighbours), its distance from the defect in Å, C_Q in MHz in the perfect film in r²SCAN, the same here in r²SCAN, LAK and HSE06, and η here in r²SCAN", "rows": ["Zn 66 (4 O and 1 H, was 4 O) 1.78 30.8 17.8 18.4 18.2 0.16", "O 100 (Zn4) 2.58 2.35 -2.14 -2.04 -2.25 0.43", "O 93 (Zn4) 2.59 -1.74 -1.86 -1.73 -1.92 0.46", "Zn 42 (4 O, was 5 O) 2.64 22.8 28.2 28.7 -28.7 0.96", "O 145 (Zn4) 2.70 2.83 2.57 2.44 2.67 0.55", "Zn 17 (4 O) 2.78 -16.3 -15.0 -15.1 -15.5 0.69", "Zn 12 (4 O) 2.79 -22.3 -22.5 -22.8 -23.6 0.45", "Zn 60 (4 O) 2.86 -18.5 -17.0 -17.3 -17.7 0.62", "O 108 (GaZn3) 2.86 -2.48 -2.41 -2.32 -2.50 0.21", "O 146 (GaZn3) 2.88 -1.43 1.13 1.11 1.16 0.83", "Zn 27 (4 O) 2.89 19.5 19.0 19.5 19.6 0.79", "O 135 (GaZn3) 3.15 2.01 1.94 1.90 1.96 0.70", "O 74 (Zn4) 3.18 2.23 2.20 2.14 2.25 0.70", "O 140 (GaZn3) 3.62 -3.42 -3.26 -3.14 -3.34 0.84", "Ga 8 (5 O) 3.64 8.2 9.9 10.1 10.2 0.18", "Zn 34 (4 O) 3.67 -19.8 -18.5 -18.5 -19.5 0.19", "O 102 (Ga2Zn) 3.69 5.11 5.19 4.83 5.41 0.91", "Zn 25 (4 O) 3.75 -18.6 -19.2 -19.4 -20.3 0.79", "O 105 (Zn4) 3.75 1.71 1.20 -1.19 1.26 0.96", "O 129 (Zn5) 3.92 2.49 2.67 2.51 2.80 0.46"]}, "run_times": ["r²SCAN ground state, with core levels and field gradients, in VASP, 2 runs (150 to 151 atoms): 329 to 535 s each on 16 vCPUs (AMD EPYC).", "LAK ground state, with core levels and field gradients, in VASP (151 atoms): 325 s on 16 vCPUs (AMD EPYC).", "HSE06 ground state, with core levels and field gradients, in VASP (151 atoms): 2,441 s on 16 vCPUs (AMD EPYC)."]}